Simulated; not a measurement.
{"formula": "Hf(SeO4)2", "space_group": "P-3m1", "property": "refractive index and optical absorption", "method": {"name": "r²SCAN+rVV10 by independent particles, moved to HSE06's gap, without excitons, local fields, phonons or spin–orbit coupling", "program": "dft", "known_error": "In our tests on 54 crystals with direct gaps over 1.2 eV, it missed the refractive index measured below the gap by 3% on average, while Abbe numbers were about a quarter too high, and absorption near the edge was often only half the measured."}, "notes": ["Local fields would lower the index and the absorption most for light polarised perpendicular to its layers. In our tests on four layered semiconductors, that index less the one within the layers was 0.2 to 0.6 too high, so a large birefringence may be half the real one, and a small one many times too small or of the wrong sign.", "The remaining notes are on the crystal's structure and ground state.", "The gap in r²SCAN+rVV10 is typically 20 to 30% too narrow, by our tests."], "values": {"refractive_index_at_long_wavelengths": 1.76, "electronic_permittivity": 3.1, "refractive_index_at_589_nm": 1.78, "refractive_index_at_589_nm_by_polarisation": {"across c": 1.77, "along c": 1.81}, "birefringence_at_long_wavelengths": 0.035, "birefringence_at_589_nm": 0.035, "abbe_number": 47, "onset_of_direct_absorption_at_1_per_μm_eV": 6.32, "onset_above_band_gap_eV": 0.42, "onset_of_direct_absorption_at_10_per_μm_eV": 6.86, "direct_absorption_at_589_nm_per_μm": 0, "efficiency_of_an_ideal_solar_cell_0.5_μm_thick_by_direct_absorption_percent": 0.0}, "structure": {"cell": {"a": 5.508, "c": 6.041}, "sites": [["Hf", "1a", 0, 0, 0], ["Se", "2d", "1/3", "2/3", 0.3022], ["O", "2d", "1/3", "2/3", 0.5655], ["O", "6i", 0.1741, 0.8259, 0.1965]], "relaxed_in": "r²SCAN+rVV10", "starting_structure": "a calculated one from the Alexandria database"}, "ground_state": {"method": "r²SCAN+rVV10", "program": "dft", "energy_above_hull_meV_per_atom": 31, "magnetic_order": "none"}, "notes_on_the_results": {"notes": ["Every transition is moved up by 1.35 eV, which makes the least direct gap 5.91 eV, as in HSE06. That is also its band gap, to within 0.02 eV.", "The transition across r²SCAN+rVV10's least direct gap, at Γ, is forbidden or nearly so: its Kane energy 2|p|²/m is under 0.01 eV. The first transition at that point whose mean Kane energy is 1 eV or more lies 1.09 eV higher.", "Direct absorption that is under 1 per μm, but can still matter in a thick piece, begins at the least direct gap of 5.91 eV.", "Some polarisation reaches 1 per μm at 6.28 eV, and at 6.55 eV all of them do, a spread of 0.26 eV. By axis, it is first reached at 6.28 eV across c and 6.55 eV along c.", "Up to 13 eV, the mean ε₂, smoothed by 0.1 eV, has peaks of 5.4 at 8.2 eV, 3.2 at 9.5 eV, 3.2 at 11.0 eV and 3.7 at 12.0 eV.", "The onsets share the error of HSE06's gap. In our tests on crystals other than halides to which it gave 4 to 6 eV, HSE06 missed 14 measured band gaps by 0.4 eV on average, nearly always too narrow, and 28 edges of absorption by as much, either way."]}, "run_times": {"this_property": ["HSE06 single point with band energies (11 atoms, 36 k-points, bands at 6 k-points): 17 s on 16 vCPUs (AMD EPYC).", "r²SCAN+rVV10 single point with independent-particle optics (11 atoms, 5×5×5 k-mesh, 93 bands, k·p interpolation between the k-points): 40 s on 4 vCPUs (AMD EPYC).", "r²SCAN+rVV10 single point with independent-particle optics (11 atoms, 5×5×5 k-mesh, 1 k-point for the optics, 27 empty bands): 15 s on 4 vCPUs (AMD EPYC).", "Together these used 8.2 vCPU-minutes."]}}